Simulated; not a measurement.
{"formula": "YCrF5", "space_group": "P2_1/c", "property": "electric field gradients and quadrupole couplings", "method": {"name": "r²SCAN+U (U = 1 eV on Cr)", "program": "dft", "known_error": "In our tests on 74 crystals, none a known magnet or with a U, 83 quadrupole couplings lay typically 10% from the measured ones, but small ones can be far off, and in four salts with nearly degenerate d orbitals Fe's Mössbauer splittings were mostly 1.6 to 3 times too large."}, "notes": ["The gradients are for atoms at rest. Vzz is the tensor's principal value of largest size. A coupling is the size of eQVzz/h, for the isotope's tabulated quadrupole moment Q (Stone, IAEA, INDC(NDS)-0833, 2021). A site's number counts its element's sites in the structure's order.", "The gradients are those of the magnetic state, whose order, uneven filling of the orbitals or slight distortion can give a site a gradient or an asymmetry that the structure's symmetry forbids. Where it makes a site's atoms differ, the largest is given. An NQR line leaves out the hyperfine field of that order, which would split it.", "The remaining notes are on the crystal's structure and ground state.", "In our tests on five chlorides and bromides, the gap in r²SCAN with a U was up to 1.5 eV too narrow. We have tested no fluoride, whose gap may be several eV too narrow.", "r²SCAN+U can choose the wrong magnetic order, or give one to a crystal that really has none."], "caution": "Some of these results are doubtful; see the notes after them.", "structure": {"cell": {"a": 5.675, "b": 10.336, "c": 8.46, "beta": 105.04}, "sites": [["Y", "4e", 0.0722, 0.2406, 0.3591], ["Cr", "4e", 0.4948, 0.5043, 0.7056], ["F", "4e", 0.1072, 0.2023, 0.6166], ["F", "4e", 0.2079, 0.6001, 0.2343], ["F", "4e", 0.2072, 0.6159, 0.6515], ["F", "4e", 0.35, 0.0989, 0.3503], ["F", "4e", 0.3565, 0.1096, 0.9416]], "relaxed_in": "r²SCAN+U (U = 1 eV on Cr)", "starting_structure": "a calculated one from the Alexandria database"}, "values": {"sites": {"Y": {"Vzz_1e21_V_per_m2": -1.91, "asymmetry": 0.65}, "Cr": {"Vzz_1e21_V_per_m2": 0.74, "asymmetry": 0.92, "Vzz_axis": "at 15° to its shortest bond (to F)", "isotope": "53Cr", "quadrupole_coupling_size_MHz": 2.67, "highest_NQR_line_MHz": 1.51}, "F1": {"Vzz_1e21_V_per_m2": 3.0, "asymmetry": 0.36}, "F2": {"Vzz_1e21_V_per_m2": 6.9, "asymmetry": 0.17}, "F3": {"Vzz_1e21_V_per_m2": 6.95, "asymmetry": 0.17}, "F4": {"Vzz_1e21_V_per_m2": 6.64, "asymmetry": 0.26}, "F5": {"Vzz_1e21_V_per_m2": -5.12, "asymmetry": 0.94}}}, "ground_state": {"method": "r²SCAN+U", "program": "dft", "energy_above_hull_meV_per_atom": 94, "magnetic_order": "ferromagnetic", "kind_of_order_is_decided_in_this_method": false}, "notes_on_the_results": {"notes": ["By Löwdin's projections, Cr's d orbitals hold 4.37 electrons, and dxy + dx²−y² − (dxz + dyz)/2 − dz² is +0.24, with z along the axis of Vzz. These counts move charge from anions to cations, so they compare only between sites with like neighbours, and to about 0.03 electron. A positive imbalance makes Vzz more positive, but uneven p orbitals, which aren't counted, often outweigh it.", "Where the asymmetry is near 1, Vzz's sign and axis say little.", "The remaining notes are on the crystal's structure and ground state.", "The lowest calculated mixture of competing phases rests on the fitted energy of Cr, with which that metal's compounds are usually off by 0.1 eV for each of its atoms, and seldom by over 0.3. Alloys and other metal-rich compounds of Cr are left out in r²SCAN+U, and one of them might lower the mixture.", "The magnetic order is undecided, since the lowest states are too close to rank with confidence.", "The gap depends on the order: in r²SCAN+U and on the same k-points, another state, with opposed spins and no net moment, has a gap that is 0.15 eV wider.", "The electrons with a U may settle in several states, and this is the lowest that a search found in this cell."]}, "run_times": {"this_property": ["r²SCAN+U single point with electric field gradients (28 atoms, 90 k-points, spin-polarised): 48 s on 16 vCPUs (AMD EPYC).", "r²SCAN+U single point (28 atoms, 90 k-points, spin-polarised): 64 s on 16 vCPUs (AMD EPYC).", "Together these used 30 vCPU-minutes."]}}